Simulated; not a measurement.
{"step": "AlH3* + CuCl* → AlH3Cl* + Cu*", "face": "θ-CuAl₂(001)", "about": "Part of a network of reactions for the thermal atomic layer deposition of CuAl2 on itself. The slab was cut from the crystal at rev-vdW-DF2's lattice (a = 6.044, c = 4.870 Å), and is 7.1 Å thick, with its lowest 55% of atoms held and Al outermost. In rev-vdW-DF2 it had the lowest surface energy of 29 endings of 9 low-index faces that aren't polar, each in its smallest cell, at chemical potentials midway between those of the film's equilibria with its two neighbouring solids. In rev-vdW-DF2's tests of this slab with Cl, CO and an adatom, a finer k-mesh than the energies' moved an energy of adsorption by up to 0.07 eV (5.8%), a wider cell (where the site was the same) by 0.02 eV (1.8%), and more held layers by 0.10 eV (8.0%), where the percentages are of those energies' mean size. The film is taken to be this form of the crystal, though it may grow in another, or be amorphous.", "method": "Plane-wave PAW DFT in our DFT code. rev-vdW-DF2 made the structures and vibrations, from starts that learned potentials proposed, and r²SCAN+rVV10, optB88-vdW and RPBE are single points on those structures. optB88-vdW is close kin to rev-vdW-DF2, so their agreement shows little, and RPBE has no dispersion, so it binds large fragments too weakly. A star marks what is adsorbed. Each fragment is alone in its cell on a clean face, where a film that grows is crowded and rough. Energies are electronic, with no zero-point energy unless they say so. The slab is Al64Cu24, with its lowest 48 atoms held, in a cell of 1.46 nm² by 25 Å, with a dipole correction. Its k-mesh is 3×3 for structures and 3×3 for energies, which are extrapolated from a Gaussian smearing of 0.2 eV. Each energy had a search for lower electronic states. rev-vdW-DF2's also tested for a magnet, and the other methods have spin only where it found one. Wavenumbers are with the slab held still, so by the reduced mass the stretch of a bond to one of its atoms is too low, by up to about half where that atom is much the lighter. Reactants and products are each at their lowest found, and apart, from runs that aren't among those timed here. For a metal complex that any cycle doses, a whole silane, H2, O2, O3 and N2O, that is only among the forms in which it lands from the gas. Atoms count as bonded within 1.22 times the sum of their covalent radii plus 0.1 Å, and hollows of different stacking aren't told apart.", "search": "The learned potential PET-MAD began 18 scans and 40 guesses with the bonds half made, and refined the lowest, which it also tried at 24 other places. Another learned potential climbed from 32 copies of the lowest tops. DFT tried 4 of the lowest paths, and a lower one may exist. Moves between sites and conformers are taken to be faster than the step. One calculator jumped between all these structures, which is the likely cause of any warning on its trajectory's energy.", "known_errors": ["Against 15 barriers of small molecules on Ru, Rh, Ir and NiAl, derived from measurements (three are those of functionals that match molecular beams, one of them RPBE), the mean absolute error was 0.41 eV (46% of the mean size) in rev-vdW-DF2, 0.50 (55%) in r²SCAN+rVV10, 0.35 (39%) in optB88-vdW and 0.16 (18%) in RPBE. On average rev-vdW-DF2 put the 7 from the gas 0.56 eV (77%) too low, the 5 splittings on the surface 0.29 eV (31%) too low and the 3 recombinations 0.28 eV (22%) too high. In rev-vdW-DF2, 29 differences between them of over 0.2 eV (0.87 on average) were 58% off, and 86% had the right sign. So rev-vdW-DF2 missed our pass mark (0.2 eV and 25%, with differences under 50% off and 85% right in sign). RPBE met it. Trends between faces are barely tested. No measured case had a halogen, a precursor or a large ligand, or was on Mo or a silicide.", "In all 26 whole reactions that were checked against tabulated enthalpies (of metal halides, carbonyls and RuO₄), all four methods put the way from the gaseous precursor to the film too far uphill, by a mean 1.6 to 1.9 eV a molecule (47% to 57% of the mean size). Their spread doesn't show this error, and how it's shared among the steps is unknown.", "A random 162 steps were searched again on PET-MAD alone, about three times as hard and from another seed. In rev-vdW-DF2 its top was over 0.1 eV lower (about 14% of a typical barrier) in 24, and that much higher in 11. Only 10 of the lower ones were converged saddles that lead to the products, and those were at most 0.5 eV lower.", "As a test of the program alone, VASP made r²SCAN+rVV10 single points on the same structures for 1099 steps of smaller fragments without spin. Its barriers differed from our DFT code's by a mean 0.004 eV (0.6% of their mean size), and by at most 0.03."], "outcome": "The top is a saddle that was converged on DFT's forces, with a negative curvature along its mode. DFT relaxations from its two sides gave the structures before and after it. Those could stop at 0.05 eV/Å, so either may be a shelf and no true minimum. It's the highest point of a path of several stages, not all of which DFT followed.", "top_above_the_reactants_eV": {"rev-vdW-DF2": 0.41, "r²SCAN+rVV10": 0.34, "optB88-vdW": 0.44, "RPBE": 0.5, "range": "0.16 eV, 38% of their mean size (0.10 eV without RPBE)"}, "reaction_energy_eV": {"rev-vdW-DF2": -0.1, "r²SCAN+rVV10": -0.35, "optB88-vdW": -0.12, "RPBE": 0.02, "range": "0.37 eV, 251% of their mean size (0.25 eV without RPBE)", "signs": "too near zero to tell"}, "rates": {"about": "By transition-state theory, at kT/h over the highest in free energy of the top and the two sides, with no tunnelling, diffusion or count of equivalent paths. Where two fragments meet, a constant is per site, and is to be multiplied by both coverages. The adsorbate's atoms vibrate harmonically on a rigid slab, with imaginary modes and those under 50 cm⁻¹ raised to that, which understates the entropy of what is loosely bound.", "°C": [200, 300, 400], "forward": {"rev-vdW-DF2_zero_point_change_to_the_top_eV": -0.02, "rev-vdW-DF2_prefactor_over_the_top_at_300_°C_per_s": "1.5e+13", "log10_rate_constant_per_s": {"rev-vdW-DF2": [9.0, 9.8, 10.3], "r²SCAN+rVV10": [9.8, 10.4, 10.9], "optB88-vdW": [8.7, 9.5, 10.1], "RPBE": [8.0, 8.9, 9.6], "range": [1.8, 1.5, 1.3], "range_without_RPBE": [1.1, 0.9, 0.8]}}, "backward": {"rev-vdW-DF2_zero_point_change_to_the_top_eV": -0.06, "rev-vdW-DF2_prefactor_over_the_top_at_300_°C_per_s": "2.9e+13", "log10_rate_constant_per_s": {"rev-vdW-DF2": [8.6, 9.5, 10.2], "r²SCAN+rVV10": [6.7, 8.0, 8.9], "optB88-vdW": [8.1, 9.1, 9.8], "RPBE": [8.9, 9.8, 10.4], "range": [2.2, 1.8, 1.5], "range_without_RPBE": [1.9, 1.5, 1.3]}}}, "in_rev-vdW-DF2": {"apart": {"AlH3*": "Al to 4 Al and 1 Cu; H to 1 Al (×3)", "CuCl*": "Cu to 4 Al and 1 Cu; Cl to 1 Al", "AlH3Cl*": "Al to 4 Al and 1 Cu; Cl to 1 Al; H to 1 Al (×3)", "Cu*": "Cu to 4 Al and 2 Cu"}, "along_the_path": {"before": {"eV_against_the_top_on_the_structures_mesh": -0.04, "parting_Cu5–Cl6_Å": 2.29, "forming_Al1–Cl6_Å": 3.09, "bonded": "Al to 4 Al and 1 Cu; H to 1 Al (×2); Cu to 4 Al and 1 Cu; Cl to 1 Al"}, "top": {"eV_against_the_top_on_the_structures_mesh": 0.0, "parting_Cu5–Cl6_Å": 2.33, "forming_Al1–Cl6_Å": 2.88, "bonded": "Al to 4 Al and 1 Cu; H to 1 Al (×2); Cu to 4 Al and 1 Cu; Cl to 1 Al"}, "after": {"eV_against_the_top_on_the_structures_mesh": -0.28, "parting_Cu5–Cl6_Å": 2.46, "forming_Al1–Cl6_Å": 2.31, "bonded": "Al to 4 Al and 1 Cu; H to 1 Al (×3); Cu to 4 Al and 1 Cu"}}, "at_the_top": {"bonds_to_the_slab_Å": {"Al1–Cu(s)": [2.5], "Al1–Al(s)": [2.7, 2.77, 2.92, 3.01], "H2–Al(s)": [1.86], "H4–Al(s)": [1.75], "Cu5–Cu(s)": [2.39], "Cu5–Al(s)": [2.45, 2.59, 2.61, 2.64], "Cl6–Al(s)": [2.46]}, "own_bonds_Å": {"Al1–H2": 1.72, "Al1–H3": 1.61, "Al1–H4": 1.75, "Cu5–Cl6": 2.33}, "bader_charge_e": -1.62, "bader_charges_e": {"Al1": 2.01, "H2": -0.81, "H3": -0.69, "H4": -0.84, "Cu5": -0.54, "Cl6": -0.74}, "work_function_eV": {"clean": 4.06, "with_it": 4.32}, "d_band_centre_of_the_bonded_atoms_when_clean_eV": -3.8, "largest_move_of_a_slab_atom_Å": 0.26, "wavenumbers_cm-1": "203i 85 89 98 114 157 180 200 226 256 517 598 711 891 1197 1282 1352 1747", "structure_Å": "Al1 0.00 0.00 1.63; H2 -1.12 -1.27 1.90; H3 0.68 1.24 2.39; H4 1.32 -1.14 1.72; Cu5 -3.24 3.24 1.30; Cl6 -2.29 1.49 2.52; Cu(s) -0.19 0.11 -0.86; Al(s) 0.77 2.31 0.02; Al(s) 1.99 -1.00 0.11; Al(s) -2.38 1.05 0.10; Al(s) -1.28 -1.99 0.19; Cu(s) -3.18 3.10 -1.08; Al(s) -5.27 2.17 0.06; Al(s) -4.19 5.20 0.18; Al(s) -1.13 4.14 0.09"}}, "doubts": ["Some of these results are doubtful; see the notes after them."], "notes_on_the_results": {"doubts": ["Cu* moves distant atoms of the slab by up to 0.63 Å, so its energy may include a change of the face itself."]}, "run_times": ["a search for a fragment's poses with the learned potential PET-MAD (92 atoms): 147 s on 16 vCPUs (AMD EPYC).", "a search for a step's saddles with the learned potential PET-MAD (94 atoms): 1,792 s on 16 vCPUs (AMD EPYC).", "rev-vdW-DF2 search for a saddle and its ends in our DFT code, with the learned potential PET-MAD choosing the steps, 2 runs (94 atoms): 641 to 2,439 s each on 16 vCPUs (AMD EPYC).", "rev-vdW-DF2 relaxation of a slab in our DFT code (88 atoms): 45 s on 16 vCPUs (AMD EPYC).", "rev-vdW-DF2 single point on a slab in our DFT code, with a search for lower electronic states, 3 runs (88 to 94 atoms): 29 to 304 s each on 16 vCPUs (AMD EPYC, Intel Xeon).", "r²SCAN+rVV10 single point on a slab in our DFT code, with a search for lower electronic states, 2 runs (88 to 94 atoms): 112 to 190 s each on 16 vCPUs (AMD EPYC).", "optB88-vdW single point on a slab in our DFT code, with a search for lower electronic states, 2 runs (88 to 94 atoms): 32 to 62 s each on 16 vCPUs (AMD EPYC).", "RPBE single point on a slab in our DFT code, with a search for lower electronic states, 2 runs (88 to 94 atoms): 34 to 40 s each on 16 vCPUs (AMD EPYC).", "searches for saddles and their ends with a learned potential, and not DFT (94 atoms): 20 s on one shared H100.", "rev-vdW-DF2 force constants of an adsorbate by finite differences in our DFT code (94 atoms): 910 s on 16 vCPUs (AMD EPYC)."]}